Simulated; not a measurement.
{"formula": "Ba5Sn2Bi5", "space_group": "C2/m", "property": "orbital make-up of the electronic states", "method": {"name": "r²SCAN+rVV10, with Löwdin's projections of the states", "program": "our DFT code", "known_error": "In our tests on 61 crystals, our DFT code and VASP agreed within 0.05 eV on a centre and 1 point on a share nine times in ten, but another choice of orbitals often changes a share by 10 to 60% of itself, and typically moves a centre by 0.1 eV, or by 0.3 for an early metal's d and 0.7 for a metal's p."}, "notes": ["Our DFT code projects the states on free atoms' orbitals, made orthogonal by Löwdin's method, and our own script averages over energy, so counts and shares are approximate.", "A shell's centre is the mean energy of the middle 80% of its filled states, over all its element's atoms, and its marks are the means around their 10% and 90% points. Its count includes its share of the bonds, so a formally empty shell has one too.", "Energies are from the Fermi level, and states are counted down to −17 eV. A shell may have gaps between its marks, so its centre is a mean and needn't be a level. Weight in a distant band can pull a mark far out, and the centre too.", "Densities of states are of both spins, and are converged to about 5%, except beside narrow peaks and in dips. Those at the Fermi level are averaged over about 0.1 eV, so beside a steep edge they take in its tail.", "The rest of the states lies in shells that aren't named, such as most elements' outer s, or in no orbital, as between the atoms. Most metals' empty p shells aren't projected on, so their neighbours' counts and shares take in part of that weight.", "The empty d shell of Ba is projected on for the shares, and not for the counts.", "The d shell of Ba is wide enough to take in part of the neighbours' states, so its weight at the Fermi level can be too high.", "These states are calculated without spin–orbit coupling, which would split Ba 5p, Bi 6p and Sn 5p."], "values": {"filled_shells": {"Ba 5p": {"electrons_per_atom": 6.0, "centre_eV": -14.23, "lower_mark_eV": -14.5, "upper_mark_eV": -13.8}, "Sn 5s": {"electrons_per_atom": 1.7, "centre_eV": -7.25, "lower_mark_eV": -10.3, "upper_mark_eV": -3.3}, "Sn 5p": {"electrons_per_atom": 2.9, "centre_eV": null, "lower_mark_eV": null, "upper_mark_eV": -0.8}, "Bi 6s": {"electrons_per_atom": 1.8, "centre_eV": -10.76, "lower_mark_eV": -11.8, "upper_mark_eV": -8.1}, "Bi 6p": {"electrons_per_atom": 4.2, "centre_eV": -2.07, "lower_mark_eV": -4.6, "upper_mark_eV": -0.8}}, "states_at_the_fermi_level_per_eV_per_atom": 0.32, "mean_states_per_eV_per_atom_in_ranges_from_the_fermi_level": {"−1.5 to 0 eV": 0.53, "−0.3 to 0 eV": 0.25, "0 to 0.3 eV": 0.28, "0 to 1.5 eV": 0.48}, "shares_at_the_fermi_level_percent": {"Ba 5d": 33, "Bi 6p": 30, "Sn 5p": 21, "Sn 5s": 5, "Bi 6s": 4, "the rest": 7}, "states_at_the_fermi_level_per_eV_per_atom_of_its_element": {"Ba 5d": 0.25, "Sn 5s": 0.097, "Sn 5p": 0.39, "Bi 6s": 0.032, "Bi 6p": 0.23}}, "structure": {"cell": {"a": 17.713, "b": 4.889, "c": 13.483, "beta": 126.32}, "sites": [["Ba", "2a", 0, 0, 0], ["Ba", "4i", 0.3201, 0, 0.4265], ["Ba", "4i", 0.3686, 0, 0.1808], ["Sn", "4i", 0.3542, 0, 0.7063], ["Bi", "2c", 0, 0, 0.5], ["Bi", "4i", 0.0458, 0, 0.2975], ["Bi", "4i", 0.3078, 0, 0.8812]], "relaxed_in": "r²SCAN+rVV10", "starting_structure": "a calculated one from the Alexandria database"}, "ground_state": {"method": "r²SCAN+rVV10", "program": "our DFT code", "energy_above_hull_meV_per_atom": 68, "magnetic_order": "none"}, "notes_on_the_results": {"notes": ["Part of Sn 5p lies far down, among the s bands, which pull its lower mark down to −8.2 eV, and can pull its centre too, which comes out at −2.66 eV, so neither is given as a value.", "Within 1.5 eV of the Fermi level the density of states, per eV and atom and averaged over about 0.1 eV, is highest (0.85) at the lower end of that range. Within 1.5 eV of the Fermi level it is lowest (0.20) at −0.30 eV."]}, "run_times": {"this_property": ["Our DFT code, r²SCAN+rVV10 single point with density of states, 2 runs (12 atoms, 8×8×8 k-mesh, 14×14×14 k-mesh for the density of states): 15 min each on 16 vCPUs (Intel Xeon).", "Of these, the runs added for the analysis of the shells (methods run: r²SCAN+rVV10) used 4.1 vCPU-hours.", "Of these, the runs added for the analysis of the Fermi level (methods run: r²SCAN+rVV10) used 3.9 vCPU-hours.", "A calculation may also rest on runs that weren't added for it."]}}